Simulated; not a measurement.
{"formula": "Ti2Cu3Al", "space_group": "P6_3/mmc", "property": "orbital make-up of the electronic states", "method": {"name": "r²SCAN, with Löwdin's projections of the states", "program": "our DFT code", "known_error": "In our tests on 61 crystals, our DFT code and VASP agreed within 0.05 eV on a centre and 1 point on a share nine times in ten, but another choice of orbitals often changes a share by 10 to 60% of itself, and typically moves a centre by 0.1 eV, or by 0.3 for an early metal's d and 0.7 for a metal's p."}, "notes": ["Our DFT code projects the states on free atoms' orbitals, made orthogonal by Löwdin's method, and our own script averages over energy, so counts and shares are approximate.", "A shell's centre is the mean energy of the middle 80% of its filled states, over all its element's atoms, and its marks are the means around their 10% and 90% points. Its count includes its share of the bonds, so a formally empty shell has one too.", "Energies are from the Fermi level, and states are counted down to −12 eV, or −17 for Ti 3d and Al 3p. A shell may have gaps between its marks, so its centre is a mean and needn't be a level. Weight in a distant band can pull a mark far out, and the centre too.", "Densities of states are of both spins, and are converged to about 5%, except beside narrow peaks and in dips. Those at the Fermi level are averaged over about 0.1 eV, so beside a steep edge they take in its tail.", "The rest of the states lies in shells that aren't named, such as most elements' outer s, or in no orbital, as between the atoms. Most metals' empty p shells aren't projected on, so their neighbours' counts and shares take in part of that weight.", "The remaining notes are on the crystal's structure and ground state.", "r²SCAN can give a metal moments that are too large, or that the real one lacks, and can choose the wrong order."], "values": {"filled_shells": {"Ti 3d": {"electrons_per_atom": 2.9, "centre_eV": -1.36, "lower_mark_eV": -4.3, "upper_mark_eV": -0.2}, "Cu 3d": {"electrons_per_atom": 9.7, "centre_eV": -3.38, "lower_mark_eV": -4.4, "upper_mark_eV": -2.2}, "Al 3p": {"electrons_per_atom": 2.9, "centre_eV": -3.0, "lower_mark_eV": -6.2, "upper_mark_eV": -0.5}}, "states_at_the_fermi_level_per_eV_per_atom": 0.56, "mean_states_per_eV_per_atom_in_ranges_from_the_fermi_level": {"−1.5 to 0 eV": 0.81, "−0.3 to 0 eV": 0.66, "0 to 0.3 eV": 0.52, "0 to 1.5 eV": 0.63}, "shares_at_the_fermi_level_percent": {"Ti 3d": 58, "Cu 3d": 11, "Al 3p": 10, "the rest": 20}, "states_at_the_fermi_level_per_eV_per_atom_of_its_element": {"Ti 3d": 0.99, "Cu 3d": 0.12, "Al 3p": 0.35}}, "structure": {"cell": {"a": 4.945, "c": 7.881}, "sites": [["Ti", "4f", "1/3", "2/3", 0.0634], ["Cu", "6h", 0.8289, 0.6578, 0.25], ["Al", "2a", 0, 0, 0]], "relaxed_in": "r²SCAN", "starting_structure": "a calculated one from the Alexandria database"}, "ground_state": {"method": "r²SCAN", "program": "our DFT code", "energy_above_hull_meV_per_atom": 0, "magnetic_order": "ferromagnetic"}, "notes_on_the_results": {"notes": ["Within 1.5 eV of the Fermi level the density of states, per eV and atom and averaged over about 0.1 eV, is highest (1.42) at −0.60 eV. It stays above half of that from −0.93 to −0.23 eV. Within 1.5 eV of the Fermi level it is lowest (0.43) at +0.40 eV."]}, "run_times": {"this_property": ["Our DFT code, r²SCAN single point with density of states (12 atoms, 320 k-points, 2,025-point k-mesh for the density of states, spin-polarised): 41 s on 16 vCPUs (Intel Xeon)."]}}